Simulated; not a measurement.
{"formula": "SrGaOsO5", "space_group": "C2/c", "property": "Mössbauer parameters", "of": {"nucleus": "189Os"}, "method": {"name": "r²SCAN", "program": "dft", "known_error": "These runs use the DFT code's usual PAW data, as the ground state did."}, "notes": ["The parameters are for atoms at rest. Velocities are for the γ ray of 36.2 keV. The coupling is eQVzz, for the ground level's tabulated quadrupole moment Q of +860 mb (Stone, IAEA, INDC(NDS)-0833, 2021).", "The hyperfine field rests on the calculated magnetic order, leaves out its orbital and dipolar parts, which can be as large, and isn't given as a value. It has hardly been tested at this nucleus, and may be several times off.", "The isomer shift is against a source of ¹⁸⁹Ir, from the density at the nucleus by a straight line that is fitted to the measured shifts of 5 sites. So few sites, none of them in an alloy, make the known error itself unsure, and three of them are complex ions, which we calculated in salts of our own choice. We haven't compared this nucleus's calculated couplings with measured ones.", "Spin–orbit coupling is left out, which can move the gradients at and beside Os. In our tests it moved some heavy elements' by next to nothing, and Bi's in Bi₂Se₃ by over half.", "The gradients are those of the magnetic state, whose order, uneven filling of the orbitals or slight distortion can give a site a gradient or an asymmetry that the structure's symmetry forbids.", "The gradient at Os depends on how its open d shell is filled, which spin–orbit coupling, left out here, can change. In our tests on four salts of Fe with nearly degenerate d orbitals, the splittings were mostly 1.6 to 3 times too large.", "The remaining notes are on the crystal's structure and ground state.", "With spin–orbit coupling a gap in r²SCAN is usually too narrow, so it needn't be nearer the real one than the gap without.", "The magnetic orders were compared without spin–orbit coupling, which is strong on Os, and can change which is lowest.", "r²SCAN can choose the wrong magnetic order, or give one to a crystal that really has none."], "caution": "The crystal's structure or ground state is in some doubt; see the notes after the results.", "structure": {"cell": {"a": 6.808, "b": 9.193, "c": 7.308, "beta": 113.89}, "sites": [["Sr", "4e", 0, 0.3337, 0.25], ["Ga", "4e", 0, 0.6909, 0.25], ["Os", "4a", 0, 0, 0], ["O", "4e", 0, 0.0562, 0.25], ["O", "8f", 0.0995, 0.1998, 0.5952], ["O", "8f", 0.199, 0.4372, 0.9218]], "relaxed_in": "r²SCAN", "starting_structure": "a calculated one from the Alexandria database"}, "values": {"sites": {"Os": {"isomer_shift_mm_per_s": 0.01, "quadrupole_coupling_mm_per_s": -8.54, "Vzz_1e21_V_per_m2": -12.0, "asymmetry": 0.39, "Vzz_axis": "towards a neighbouring O", "contact_hyperfine_field_T": null}}}, "ground_state": {"method": "r²SCAN", "program": "dft", "energy_above_hull_meV_per_atom": 0, "magnetic_order": "antiferromagnetic"}, "notes_on_the_results": {"notes": ["At Os the calculation gives a contact hyperfine field of size 100.5 T.", "By Löwdin's projections in the DFT code, Os's d orbitals hold 5.69 electrons, and dxy + dx²−y² − (dxz + dyz)/2 − dz² is +0.02, with z along the axis of Vzz. These counts move charge from anions to cations, so they compare only between sites with like neighbours, and to about 0.03 electron. A positive imbalance makes Vzz more positive, but uneven p orbitals, which aren't counted, often outweigh it.", "The remaining notes are on the crystal's structure and ground state.", "The ground state's band edges weren't searched for again with spin–orbit coupling, so its gap with that may be too wide.", "Without a U, the gap in r²SCAN of a compound with moments on an open d shell can be several times too narrow."]}, "run_times": {"this_property": ["r²SCAN single point with electric field gradients (32 atoms, 96 k-points, spin-polarised): 29 s on 16 vCPUs (Intel Xeon).", "r²SCAN single point (32 atoms, 96 k-points, spin-polarised): 91 s on 16 vCPUs (Intel Xeon).", "Together these used 32 vCPU-minutes."]}}